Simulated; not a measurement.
{"formula": "YCu4P3", "space_group": "P4/mmm", "property": "relaxed structure and formation energy", "method": {"name": "r²SCAN", "program": "dft", "known_error": "On compounds other than oxides and halides in our tests, it missed measured formation enthalpies by 0.06 eV per atom and volumes by 1.6% on average. Its competing phases and elements may have used any of our builds. Put on one zero, their energies agreed within 0.13 meV per atom in nine of ten, but about one magnetic run in fifty ended in another state."}, "notes": ["A learned potential took the relaxation's first steps, and DFT finished it. No distortion of lower symmetry was looked for, except any that an order of spins or orbitals brings, so the crystal may be unstable against one.", "The hull is built from a list of measured and predicted phases of these elements, in the same method. Most of those were relaxed by a learned potential and then loosely by DFT, which in a few left the potential's cell as it was.", "In our tests the cohesive energies of 22 transition metals missed by 0.4 eV per atom on average, and a compound carries its elements' errors in proportion.", "The states at the Fermi level are averaged over about 0.1 eV.", "A label such as P1 counts that element's sites, in the structure's order.", "The formation energy is relative to hcp Y (ferromagnetic in r²SCAN, unlike the real metal; the moments lower that metal by about 40 meV per Y atom), fcc Cu and black P (measured enthalpies usually start from red P or else from white P, which lies higher)."], "structure": {"cell": {"a": 3.959, "c": 7.423}, "sites": [["Y", "1a", 0, 0, 0], ["Cu", "4i", 0, 0.5, 0.3207], ["P", "1b", 0, 0, 0.5], ["P", "2h", 0.5, 0.5, 0.1502]], "relaxed_in": "r²SCAN", "before_relaxation": {"source": "a calculated one from the Alexandria database", "space_group": "P4/mmm", "cell": {"a": 3.942, "c": 7.651}, "sites": [["Y", "1a", 0, 0, 0], ["Cu", "4i", 0, 0.5, 0.3211], ["P", "1b", 0, 0, 0.5], ["P", "2h", 0.5, 0.5, 0.1492]]}}, "values": {"formation_energy_eV_per_atom": -0.505, "energy_above_hull_meV_per_atom": 64, "cohesive_energy_eV_per_atom": 4.24, "band_gap_eV": 0.0, "states_at_fermi_level_per_eV_per_atom": 0.14, "unenhanced_sommerfeld_coefficient_mJ_per_K2_per_mol_of_atoms": 0.34, "density_g_per_cm3": 6.22, "volume_Å3_per_atom": 14.54, "magnetic_order": "none", "dimensions_of_bonding": 3, "is_polar": false, "nearest_neighbours_Å": {"P–P": 2.23, "Cu–P": 2.35, "Y–P": 3.01}, "neighbours": {"Y": "8 P at 3.01 Å and 8 Cu at 3.10 Å [2 more P at 3.71 Å]", "Cu": "4 P (2 at 2.35 and 2 at 2.39 Å), 5 Cu (1 at 2.66 and 4 at 2.80 Å) and 2 Y at 3.10 Å [CuP₄ tetrahedron, angles 107 to 115°]", "P1": "8 Cu at 2.39 Å", "P2": "1 P at 2.23 Å, 4 Cu at 2.35 Å and 4 Y at 3.01 Å"}, "shortest_distances_of_other_pairs_Å": {"Y–Y": 3.96}, "lowest_mixture_of_other_formulas": [{"formula": "YCu2P2", "space_group": "P-3m1", "share_of_atoms": 0.625, "formation_energy_eV_per_atom": -0.837, "structure_is_from": "Alexandria"}, {"formula": "Cu2P", "space_group": "Fm-3m", "share_of_atoms": 0.375, "formation_energy_eV_per_atom": -0.123, "structure_is_from": "Alexandria"}], "energy_above_that_mixture_meV_per_atom": 64}, "notes_on_the_results": {"notes": ["Through its 8 P, Y shares faces with 4 Y, edges with 4 Y and 8 Cu, and corners with 16 Cu. Through its 4 P, Cu shares edges with 2 Y and 5 Cu, and corners with 4 Y and 10 Cu (Cu–P–Cu 108 to 180°).", "Another structure of this formula, one built by analogy with a form of LaCu₄P₃, in space group P4/nmm, lies 2 meV per atom below the crystal, which counts as a tie, and has nearly the same volume.", "No lower state came from starting with parallel spins.", "Its electrons could fill whole bands, but these overlap the next by at least 1.35 eV."]}, "run_times": {"relaxation_and_ground_state": ["The learned potential PET-MAD, first guess at the structure, which DFT may not use (8 atoms): 15 s on 4 vCPUs (Intel Xeon).", "r²SCAN single point, 5 runs (8 atoms): from 8 s (294 k-points, light settings) to 30 s (810 k-points) on 4 vCPUs, summing to 77 s.", "r²SCAN relaxation (8 atoms, 384 k-points, 6 steps): 19 s on 4 vCPUs (Intel Xeon).", "r²SCAN single point with band energies (8 atoms, 384 k-points, bands at 175 k-points): 13 s on 4 vCPUs (AMD EPYC).", "Together these used 8.3 vCPU-minutes."]}}